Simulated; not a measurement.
{"formula": "C31H34Co3O6P3", "space_group": "P1", "property": "orbital make-up of the electronic states", "method": {"name": "r²SCAN+rVV10, with Löwdin's projections of the states", "program": "our DFT code", "known_error": "In our tests on 61 crystals, our DFT code and VASP agreed within 0.05 eV on a centre and 1 point on a share nine times in ten, but another choice of orbitals often changes a share by 10 to 60% of itself, and typically moves a centre by 0.1 eV, or by 0.3 for an early metal's d and 0.7 for a metal's p."}, "notes": ["Our DFT code projects the states on free atoms' orbitals, made orthogonal by Löwdin's method, and our own script averages over energy, so counts and shares are approximate.", "A shell's centre is the mean energy of the middle 80% of its filled states, over all its element's atoms, and its marks are the means around their 10% and 90% points. Its count includes its share of the bonds, so a formally empty shell has one too.", "What a shell has below the lowest energy that is counted, as in the 2s bands of N, O and F, is left out, so its count can be short.", "Energies are from the valence-band top, and states are counted down to −12 eV. A shell may have gaps between its marks, so its centre is a mean and needn't be a level. Weight in a distant band can pull a mark far out, and the centre too.", "The shares of the highest filled and the lowest empty state are means over any states that are degenerate with them. Those within 0.3 eV can differ, since a flatter band nearby can outweigh that state.", "The rest of the states lies in shells that aren't named, such as most elements' outer s, or in no orbital, as between the atoms. Most metals' empty p shells aren't projected on, so their neighbours' counts and shares take in part of that weight.", "The remaining notes are on the crystal's structure and ground state.", "In a crystal of molecules, the gap in r²SCAN+rVV10 was typically 35 to 45% narrower than by G₀W₀ in our tests."], "caution": "The crystal's structure or ground state is in some doubt; see the notes after the results.", "structure": {"cell": {"a": 9.81, "b": 10.08, "c": 10.166, "alpha": 113.28, "beta": 114.48, "gamma": 95.73}, "sites": [["Co", "1a", 0.0081, 0.0091, 0.002], ["Co", "1a", 0.0593, 0.8212, 0.0933], ["Co", "1a", 0.9051, 0.978, 0.1708], ["H", "1a", 0.0081, 0.377, 0.7435], ["H", "1a", 0.0306, 0.3689, 0.016], ["H", "1a", 0.0365, 0.5242, 0.1829], ["H", "1a", 0.0867, 0.1605, 0.7758], ["H", "1a", 0.1352, 0.9894, 0.7338], ["H", "1a", 0.1772, 0.5429, 0.8689], ["H", "1a", 0.1985, 0.5359, 0.1474], ["H", "1a", 0.1976, 0.6983, 0.4394], ["H", "1a", 0.2697, 0.5132, 0.5403], ["H", "1a", 0.3341, 0.9734, 0.627], ["H", "1a", 0.3352, 0.2253, 0.5956], ["H", "1a", 0.4262, 0.5201, 0.3351], ["H", "1a", 0.4611, 0.2945, 0.4545], ["H", "1a", 0.4719, 0.6047, 0.827], ["H", "1a", 0.4785, 0.7454, 0.1201], ["H", "1a", 0.4828, 0.0406, 0.1727], ["H", "1a", 0.5348, 0.0668, 0.9165], ["H", "1a", 0.4912, 0.318, 0.8971], ["H", "1a", 0.5683, 0.366, 0.219], ["H", "1a", 0.5675, 0.7792, 0.5664], ["H", "1a", 0.6252, 0.6647, 0.0935], ["H", "1a", 0.6483, 0.1685, 0.2062], ["H", "1a", 0.6566, 0.0326, 0.72], ["H", "1a", 0.6738, 0.8108, 0.2884], ["H", "1a", 0.6724, 0.1037, 0.3496], ["H", "1a", 0.7027, 0.0383, 0.5705], ["H", "1a", 0.7389, 0.45, 0.6101], ["H", "1a", 0.7577, 0.7513, 0.8472], ["H", "1a", 0.7705, 0.4709, 0.0536], ["H", "1a", 0.8086, 0.188, 0.779], ["H", "1a", 0.8592, 0.4696, 0.3462], ["H", "1a", 0.9822, 0.003, 0.5715], ["H", "1a", 1.0029, 0.7296, 0.5789], ["H", "1a", 1.0042, 0.5394, 0.7143], ["C", "1a", 0.0383, 0.0366, 0.7025], ["C", "1a", 0.0485, 0.501, 0.8058], ["C", "1a", 0.0702, 0.4927, 0.0879], ["C", "1a", 0.1299, 0.8696, 0.9665], ["C", "1a", 0.1736, 0.1618, 0.0875], ["C", "1a", 0.252, 0.8613, 0.246], ["C", "1a", 0.2874, 0.7376, 0.5655], ["C", "1a", 0.3274, 0.6347, 0.6224], ["C", "1a", 0.3634, 0.8929, 0.6718], ["C", "1a", 0.4417, 0.6868, 0.7852], ["C", "1a", 0.4769, 0.9453, 0.8349], ["C", "1a", 0.4581, 0.2941, 0.6649], ["C", "1a", 0.5158, 0.8426, 0.8937], ["C", "1a", 0.5287, 0.3328, 0.5857], ["C", "1a", 0.5521, 0.5665, 0.3874], ["C", "1a", 0.5457, 0.3461, 0.8338], ["C", "1a", 0.6033, 0.7691, 0.1559], ["C", "1a", 0.6097, 0.0711, 0.2187], ["C", "1a", 0.6328, 0.4793, 0.3233], ["C", "1a", 0.6327, 0.7128, 0.5191], ["C", "1a", 0.6864, 0.4209, 0.6742], ["C", "1a", 0.7038, 0.4337, 0.9226], ["C", "1a", 0.7521, 0.0654, 0.6994], ["C", "1a", 0.7765, 0.4703, 0.8432], ["C", "1a", 0.7955, 0.5378, 0.3946], ["C", "1a", 0.7953, 0.7744, 0.5879], ["C", "1a", 0.8644, 0.8364, 0.9586], ["C", "1a", 0.8766, 0.6846, 0.5267], ["C", "1a", 0.8942, 0.1228, 0.0861], ["C", "1a", 0.973, 0.8343, 0.2369], ["C", "1a", 0.9905, 0.1309, 0.3699], ["P", "1a", 0.6632, 0.9128, 0.108], ["P", "1a", 0.8973, 0.9698, 0.7533], ["P", "1a", 0.9858, 0.5784, 0.9577], ["O", "1a", 0.0437, 0.2377, 0.4973], ["O", "1a", 0.2072, 0.8409, 0.9033], ["O", "1a", 0.2865, 0.2545, 0.1336], ["O", "1a", 0.3798, 0.8864, 0.3441], ["O", "1a", 0.8461, 0.2264, 0.0955], ["O", "1a", 0.971, 0.7817, 0.3207]], "relaxed_in": "r²SCAN+rVV10", "starting_structure": "a measured one from the Crystallography Open Database"}, "values": {"filled_shells": {"Co 3d": {"electrons_per_atom": 7.8, "centre_eV": -1.8, "lower_mark_eV": -5.6, "upper_mark_eV": -0.3}, "H 1s": {"electrons_per_atom": 0.6, "centre_eV": -6.05, "lower_mark_eV": -9.8, "upper_mark_eV": -3.7}, "C 2p": {"electrons_per_atom": 2.9, "centre_eV": -5.36, "lower_mark_eV": -9.2, "upper_mark_eV": -1.9}, "P 3p": {"electrons_per_atom": 2.5, "centre_eV": -4.45, "lower_mark_eV": -7.7, "upper_mark_eV": -2.0}, "O 2p": {"electrons_per_atom": 4.5, "centre_eV": -6.35, "lower_mark_eV": -9.2, "upper_mark_eV": -2.7}}, "shares_within_0.3_eV_of_the_valence_band_top_percent": {"Co 3d": 51, "C 2p": 26, "O 2p": 10, "P 3p": 4, "the rest": 9}, "shares_within_0.3_eV_of_the_conduction_band_bottom_percent": {"C 2p": 47, "O 2p": 25, "Co 3d": 23, "P 3p": 1, "the rest": 4}, "shares_of_the_highest_filled_state_percent": {"Co 3d": 49, "C 2p": 27, "O 2p": 10, "P 3p": 4, "the rest": 10}, "shares_of_the_lowest_empty_state_percent": {"C 2p": 47, "O 2p": 24, "Co 3d": 23, "P 3p": 1, "the rest": 4}}, "ground_state": {"method": "r²SCAN+rVV10", "program": "our DFT code", "energy_above_hull_meV_per_atom": 220, "magnetic_order": "none"}, "notes_on_the_results": {"notes": ["The remaining notes are on the crystal's structure and ground state.", "The crystal's relaxation moved far from the starting structure.", "Its volume ends 7% smaller than in the measured structure from which it began. The calculation leaves out thermal and zero-point expansion."]}, "run_times": {"this_property": ["Our DFT code, r²SCAN+rVV10 single point with density of states (77 atoms, 3×3×3 k-mesh, 7×7×7 k-mesh for the density of states): 18 min on 16 vCPUs (Intel Xeon)."]}}